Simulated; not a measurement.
{"property": "hyperfine couplings of a paramagnetic defect, as ESR and ENDOR would see them", "host": "Hf₀.₅Zr₀.₅O₂ in hafnia's polar orthorhombic form, with Hf and Zr in alternate (001) planes", "formula": "HfZrO4", "defect": "La on a site of Hf next to La on a site of Zr", "symbol": "La_Hf–La_Zr", "charge": -1, "spin_S": "1/2", "method": "Every coupling is calculated by DFT, and not measured, in the plane-wave PAW program VASP 6.6.1 (a patched build), with the tensors as in Szász, Hornos, Marsman and Gali (Phys. Rev. B 88, 075202). Each is under its method's name: the screened hybrid HSE06; DD-PBE0, an unscreened hybrid with a share of 1/ε∞ = 0.205 of exact exchange (with ε∞ from r²SCAN in our DFT code); the meta-GGA r²SCAN; or the GGA PBEsol. With less exact exchange a trapped carrier tends to spread further. The cell has 144 sites, on r²SCAN's lattice from our DFT code, with the Γ point alone, a cutoff of 400 eV and the PAW files Hf_sv, La_GW, O and Zr_sv_GW. The starting structure and the spin came from an earlier search over sites, shapes and spins, in r²SCAN and HSE06 in our DFT code. HSE06 relaxed it at that spin, aiming at forces under 0.05 eV/Å. Each method was then made self-consistent at that one structure and spin, from HSE06's orbitals. The contact term includes VASP's perturbative term for the core's polarisation at O, which VASP finds with a GGA's potential in every method. It leaves out the frozen core's polarisation at Hf, La and Zr. No quadrupole coupling is given for La and Hf, as the field gradient there depends too much on the PAW file or on spin–orbit coupling. The calculation is scalar-relativistic, with no spin–orbit coupling, and so has no g shift and no orbital term. It has no vibrations either. Nuclear spins, moments and abundances are from EasySpin's table, after Stone (IAEA INDC(NDS)-0658 and 0650).", "lab_check": "For nuclei other than transition-metal guests' own, the method passed its check against 73 measured couplings of 45 centres: HSE06's median error in a coupling's size was 7%, with 65 within 30%. DD-PBE0's was 7%, r²SCAN's 10% and PBEsol's 19%. HSE06's median error in 16 measured quadrupole couplings' sizes was 8%, and 58 of 71 centres had the point group of their source's model. Signs weren't checked, and many of the measured values were read from abstracts or from others' tables. Another 8 measured centres have no finished calculation.", "known_error": "In tests in HSE06 on a few centres, the largest coupling of the atom with the most spin changed by up to 7% in a cell twice as large (5 centres, in SiC, AlN, Si₃N₄ and HfO₂), by up to 3% with a higher cutoff and finer grids (9 centres), and by under 1% when relaxed further (10). In the first two of those tests, weaker couplings changed by up to 11% and 6%. All of those were at the Γ point. For five more centres in smaller cells of InGaZnO₄, In₂O₃ and ZnO, three of them at a mean-value point, the higher cutoff and finer grids changed none by over 4%. In narrower gaps the spin reaches further, and the errors are larger: for Se⁺ in Si, in PBEsol, 512 sites on a mesh changed the nearest Si's coupling by about 20%, and a weaker one by over a factor of two. Each PAW file was tested on a few small radicals or free ions, against all-electron X2C in PySCF in the same functional, with the coupling's operator by our own code. Each isotope below has VASP's error in a for the worst test with s-like spin, and for the worst with pure p or d spin, whose a comes from polarisation alone, where there was such a test. Those errors are percentages of the all-electron HSE06 value, and a positive one lies on the side away from zero. With p or d spin, much of r²SCAN's and PBEsol's difference from HSE06 in a is this error in the core's treatment, so b and the atoms' spins compare the functionals more fairly. The field gradients weren't tested in that way. Quadrupole couplings of B, Zn, Ga, Ge and In may be somewhat off. Searching 61 defects again, with three times the random moves, found a lower state at 7 of their 183 stable charges (4%).", "definitions": "Couplings are for H = S·A·I, with the state's whole spin S, and include the sign of the isotope's magnetic moment. The isotropic part a is the contact term. The axial part b is half of the dipolar principal value of largest size, so an axial tensor has a + 2b along its axis and a − b across it. At g = 2, 28.0 MHz splits a line by 1 mT. Vzz is the electric field gradient's principal value of largest size, and η is |Vxx − Vyy|/|Vzz|. In the methods other than HSE06, b and Vzz are from the principal values whose axes lie nearest to HSE06's. An atom's spin is the net spin, in electrons, of all the space that is nearer to it than to any other atom, so a vacancy's is shared among its neighbours. The parts by angular momentum are those within its PAW sphere, which misses much of a diffuse orbital and can take in some of a neighbour's. Places are in Å from the defect's middle. They and the axes are in the Cartesian frame of the primitive cell below. A small v is a vacancy.", "notes": ["In the search this charge was never the lowest, at any Fermi level in the gap, so it would be seen only out of equilibrium, as after light or irradiation.", "The atom with the most spin lies 4.7 Å from the defect, so the defect's images in the next cells may have helped to set its place.", "A small a of Zr is rough, and wasn't used in finding the point group. The couplings were calculated with VASP's fine grid doubled. "], "structure_in_HSE06": {"in_words": "One La lies on a 7-fold site of Hf, with 8 O at 2.21 to 3.02 Å. One La lies on a 7-fold site of Zr, with 8 O at 2.22 to 3.00 Å. Those two atoms are 3.57 Å apart.", "atoms_as_element_x_y_z_spin": ["La 0.08 1.26 1.26 0.01", "La -0.08 -1.26 -1.26 0.00", "O -0.79 3.11 0.41 0.00", "O 0.75 -3.11 -2.16 0.00", "O -1.35 0.07 2.60 0.01", "O 1.51 -0.11 -0.02 0.00", "O 0.74 2.22 3.31 0.00", "O -0.82 -2.23 0.80 0.00", "O -2.06 -2.28 -2.17 0.00", "O -1.66 0.11 -0.01 0.00", "O -1.34 0.28 -2.67 0.00", "O 1.46 -0.27 2.60 0.00", "O 1.51 -0.06 -2.70 0.00", "O 2.26 2.33 0.41 0.40", "O 4.46 2.83 0.50 0.55"]}, "spin_on_all_atoms_by_element": {"HSE06": {"Hf": -0.03, "La": 0.01, "O": 1.03, "Zr": -0.01}, "DD-PBE0": {"Hf": -0.02, "La": 0.01, "O": 1.03, "Zr": -0.01}, "r²SCAN": {"Hf": -0.02, "La": 0.01, "O": 1.03, "Zr": -0.01}, "PBEsol": {"Hf": -0.02, "La": 0.01, "O": 1.01, "Zr": -0.01}}, "isotopes": {"¹³⁹La": {"I": "7/2", "γ/2π_MHz/T": 6.061, "Q_barn": 0.2, "natural_abundance_percent": 99.91, "tests_on_radicals": {"with pure d spin": "none", "with s-like spin": {"all_electron_a_in_HSE06_MHz": 2920, "VASP's_error_percent": {"HSE06": -8, "r²SCAN": -11, "PBEsol": -17}}, "VASP's_error_in_b_in_HSE06_percent": -2}}, "¹⁷O": {"I": "5/2", "γ/2π_MHz/T": -5.774, "Q_barn": -0.0256, "natural_abundance_percent": 0.038, "tests_on_radicals": {"with s-like spin": {"all_electron_a_in_HSE06_MHz": -275, "VASP's_error_percent": {"HSE06": 3, "r²SCAN": 15, "PBEsol": 6}}, "with pure p spin": {"all_electron_a_in_HSE06_MHz": -58.8, "VASP's_error_percent": {"HSE06": 5, "r²SCAN": 69, "PBEsol": 19}}, "VASP's_error_in_b_in_HSE06_percent": 2}}, "¹⁷⁷Hf": {"I": "7/2", "γ/2π_MHz/T": 1.728, "Q_barn": 3.37, "natural_abundance_percent": 18.6, "tests_on_radicals": {"with pure d spin": "none", "with s-like spin": {"all_electron_a_in_HSE06_MHz": 511, "VASP's_error_percent": {"HSE06": 10, "r²SCAN": 10, "PBEsol": 12}}, "VASP's_error_in_b_in_HSE06_percent": -7}}, "⁹¹Zr": {"I": "5/2", "γ/2π_MHz/T": -3.975, "Q_barn": -0.176, "natural_abundance_percent": 11.22, "tests_on_radicals": {"with pure d spin": {"all_electron_a_in_HSE06_MHz": 241, "VASP's_error_percent": {"HSE06": 16, "r²SCAN": 58}}, "with s-like spin": {"all_electron_a_in_HSE06_MHz": -255, "VASP's_error_percent": {"HSE06": -12, "r²SCAN": -9, "PBEsol": -10}}, "VASP's_error_in_b_in_HSE06_percent": 0}}}, "about_the_shells": "No symmetry was imposed on the runs. The approximate point group has those of the crystal's operations that keep the nearby atoms within 0.07 Å (0.2 Å in a flexible network, if its bonds match), and the main spins and their couplings within 15%, in HSE06 or on a mesh if one was run. Spins and tensors are averaged over it, since the supercell and its k-point often have less symmetry than the defect. Where they split like nuclei by more than that, the group found is too low. A shell is the nuclei of one element that lie about as far from the defect's middle and whose principal values match within about 5% of the largest, by symmetry or by chance. Its values are their mean, and its place, neighbours and axis are those of one of them. Only the defect's own atoms, those with the most spin and the most strongly coupled are given, and none that lies nearly as close to the defect's image in the next cell. The values are for one frozen structure, whose spin can be gathered on fewer atoms than ESR finds. A real centre that hops or tunnels between like distortions shows their average, and one on another of the host's sites may differ.", "approximate_point_group": "C1", "shells": [{"nucleus": "¹³⁹La", "count": 1, "role": "the defect's own", "place_Å": "0.08 1.26 1.26", "from_the_nearest_atom_with_the_most_spin_Å": 4.71, "neighbours": "8 O at 2.21 to 3.02 Å", "spin_on_each_atom": {"HSE06": 0.008, "DD-PBE0": 0.009, "r²SCAN": 0.009, "PBEsol": 0.011}, "spin_in_its_sphere_in_HSE06": {"s": 0.001, "p": 0.006, "f": 0.001}, "isotropic_a_MHz": {"HSE06": 28.8, "DD-PBE0": 28.5, "r²SCAN": 37.6, "PBEsol": 22.8}, "axial_b_MHz": {"HSE06": 15.0, "DD-PBE0": 15.5, "r²SCAN": 17.3, "PBEsol": 18.6}, "principal_values_in_HSE06_MHz": [58.9, 13.8, 13.7], "axis_of_b_in_HSE06": "0.74 0.55 -0.39"}, {"nucleus": "¹³⁹La", "count": 1, "role": "the defect's own", "place_Å": "-0.08 -1.26 -1.26", "from_the_nearest_atom_with_the_most_spin_Å": 6.36, "neighbours": "8 O at 2.22 to 3.00 Å", "spin_on_each_atom": {"HSE06": 0.0, "DD-PBE0": 0.0, "r²SCAN": 0.0, "PBEsol": 0.0}, "isotropic_a_MHz": {"HSE06": -0.54, "DD-PBE0": -0.55, "r²SCAN": -0.56, "PBEsol": -0.69}, "axial_b_MHz": {"HSE06": 0.09, "DD-PBE0": 0.1, "r²SCAN": 0.18, "PBEsol": 0.31}, "principal_values_in_HSE06_MHz": [-0.7, -0.56, -0.36], "axis_of_b_in_HSE06": "0.51 0.13 0.85"}, {"nucleus": "¹⁷O", "count": 1, "role": "the one with the most spin in HSE06", "place_Å": "4.46 2.83 0.50", "neighbours": "2 Hf at 2.14 to 2.21 Å, 1 O at 2.26 Å and 1 Zr at 2.26 Å", "spin_on_each_atom": {"HSE06": 0.552, "DD-PBE0": 0.54, "r²SCAN": 0.512, "PBEsol": 0.458}, "spin_in_its_sphere_in_HSE06": {"s": 0.011, "p": 0.469}, "isotropic_a_MHz": {"HSE06": -60.3, "DD-PBE0": -54.9, "r²SCAN": -83.6, "PBEsol": -35.3}, "core's_part_of_a_in_HSE06_MHz": 76.0, "axial_b_MHz": {"HSE06": -88.2, "DD-PBE0": -86.3, "r²SCAN": -82.0, "PBEsol": -71.1}, "principal_values_in_HSE06_MHz": [-237, 28.6, 27.2], "axis_of_b_in_HSE06": "0.89 0.41 0.20", "quadrupole_coupling_eQVzz/h_MHz": {"HSE06": -8.38, "DD-PBE0": -8.14, "r²SCAN": -7.48, "PBEsol": -6.25}, "η_in_HSE06": 0.06}, {"nucleus": "¹⁷O", "count": 1, "place_Å": "2.26 2.33 0.41", "from_the_nearest_atom_with_the_most_spin_Å": 2.26, "neighbours": "1 Hf at 1.99 Å, 1 Zr at 2.15 Å, 1 O at 2.26 Å and 1 La at 2.57 Å", "spin_on_each_atom": {"HSE06": 0.405, "DD-PBE0": 0.404, "r²SCAN": 0.392, "PBEsol": 0.367}, "spin_in_its_sphere_in_HSE06": {"s": 0.009, "p": 0.346}, "isotropic_a_MHz": {"HSE06": -47.6, "DD-PBE0": -43.4, "r²SCAN": -63.7, "PBEsol": -28.7}, "core's_part_of_a_in_HSE06_MHz": 56.1, "axial_b_MHz": {"HSE06": -65.2, "DD-PBE0": -64.8, "r²SCAN": -62.8, "PBEsol": -56.4}, "principal_values_in_HSE06_MHz": [-178, 18.4, 16.9], "axis_of_b_in_HSE06": "1.00 0.02 0.04", "quadrupole_coupling_eQVzz/h_MHz": {"HSE06": -6.83, "DD-PBE0": -6.78, "r²SCAN": -6.38, "PBEsol": -5.8}, "η_in_HSE06": 0.48}, {"nucleus": "¹⁷⁷Hf", "count": 1, "place_Å": "2.79 4.04 1.28", "from_the_nearest_atom_with_the_most_spin_Å": 2.21, "neighbours": "7 O at 1.99 to 2.23 Å", "spin_on_each_atom": {"HSE06": -0.018, "DD-PBE0": -0.017, "r²SCAN": -0.015, "PBEsol": -0.01}, "spin_in_its_sphere_in_HSE06": {"s": -0.001, "p": -0.001, "d": -0.018}, "isotropic_a_MHz": {"HSE06": -23.8, "DD-PBE0": -22.7, "r²SCAN": -22.4, "PBEsol": -18.2}, "axial_b_MHz": {"HSE06": -0.8, "DD-PBE0": -0.74, "r²SCAN": -0.7, "PBEsol": -0.45}, "principal_values_in_HSE06_MHz": [-25.4, -23.6, -22.5], "axis_of_b_in_HSE06": "0.76 -0.44 -0.48"}, {"nucleus": "¹⁷O", "count": 1, "place_Å": "7.06 2.21 0.45", "from_the_nearest_atom_with_the_most_spin_Å": 2.68, "neighbours": "2 Hf at 2.07 to 2.11 Å and 1 Zr at 2.16 Å", "spin_on_each_atom": {"HSE06": 0.035, "DD-PBE0": 0.037, "r²SCAN": 0.05, "PBEsol": 0.065}, "spin_in_its_sphere_in_HSE06": {"s": 0.001, "p": 0.031}, "isotropic_a_MHz": {"HSE06": -6.13, "DD-PBE0": -5.86, "r²SCAN": -8.97, "PBEsol": -4.9}, "core's_part_of_a_in_HSE06_MHz": 5.17, "axial_b_MHz": {"HSE06": -6.24, "DD-PBE0": -6.64, "r²SCAN": -8.59, "PBEsol": -10.3}, "principal_values_in_HSE06_MHz": [-18.6, 0.19, 0.02], "axis_of_b_in_HSE06": "0.88 -0.46 0.11", "quadrupole_coupling_eQVzz/h_MHz": {"HSE06": 1.17, "DD-PBE0": 1.09, "r²SCAN": 0.87, "PBEsol": 0.74}, "η_in_HSE06": 0.68}, {"nucleus": "¹⁷⁷Hf", "count": 1, "place_Å": "5.46 1.08 1.22", "from_the_nearest_atom_with_the_most_spin_Å": 2.14, "neighbours": "7 O at 2.11 to 2.15 Å", "spin_on_each_atom": {"HSE06": -0.007, "DD-PBE0": -0.007, "r²SCAN": -0.008, "PBEsol": -0.006}, "spin_in_its_sphere_in_HSE06": {"p": -0.001, "d": -0.007}, "isotropic_a_MHz": {"HSE06": -15.5, "DD-PBE0": -14.9, "r²SCAN": -16.1, "PBEsol": -13.4}, "axial_b_MHz": {"HSE06": -0.48, "DD-PBE0": -0.45, "r²SCAN": -0.45, "PBEsol": -0.35}, "principal_values_in_HSE06_MHz": [-16.5, -15.2, -15.0], "axis_of_b_in_HSE06": "-0.61 0.70 -0.37"}, {"nucleus": "⁹¹Zr", "count": 1, "place_Å": "5.09 3.89 -1.39", "from_the_nearest_atom_with_the_most_spin_Å": 2.26, "neighbours": "7 O at 2.03 to 2.26 Å", "spin_on_each_atom": {"HSE06": -0.004, "DD-PBE0": -0.004, "r²SCAN": -0.005, "PBEsol": -0.004}, "spin_in_its_sphere_in_HSE06": {"s": -0.001, "d": -0.004}, "isotropic_a_MHz": {"HSE06": 4.36, "DD-PBE0": 4.08, "r²SCAN": 4.15, "PBEsol": 3.55}, "axial_b_MHz": {"HSE06": -0.5, "DD-PBE0": -0.52, "r²SCAN": -0.51, "PBEsol": -0.55}, "principal_values_in_HSE06_MHz": [5.02, 4.7, 3.35], "axis_of_b_in_HSE06": "0.01 -0.52 0.86", "quadrupole_coupling_eQVzz/h_MHz": {"HSE06": -34.7, "DD-PBE0": -34.4, "r²SCAN": -33.1, "PBEsol": -32.2}, "η_in_HSE06": 0.38}], "agreement_between_methods": {"about": "Each is against HSE06. The overlap is 1 − Σ|s − s′|/Σ(|s| + |s′|) over all atoms, and is 1 where their spins are the same. The counts and the mean are over the shells above that have a principal value of 5 MHz or more in HSE06, and the mean is of the changes' sizes, in the principal value whose axis lies nearest to that of HSE06's largest. DD-PBE0 has nearly HSE06's share of exact exchange in this host, so their agreement is little test.", "DD-PBE0": {"overlap_of_the_atoms'_spins": 0.99, "shells_with_the_same_sign_of_a": "7 of 7", "same_strongest_shell": true, "mean_change_in_the_largest_principal_value_percent": 4}, "r²SCAN": {"overlap_of_the_atoms'_spins": 0.95, "shells_with_the_same_sign_of_a": "7 of 7", "same_strongest_shell": true, "mean_change_in_the_largest_principal_value_percent": 12}, "PBEsol": {"overlap_of_the_atoms'_spins": 0.88, "shells_with_the_same_sign_of_a": "7 of 7", "same_strongest_shell": true, "mean_change_in_the_largest_principal_value_percent": 20}}, "host_crystal": {"space_group": "Pc", "primitive_cell_Å": ["0.0000 5.0511 0.0000", "-0.0077 0.0000 5.0781", "5.2654 0.0000 -0.0080"], "supercell_matrix": [[-2, 1, -1], [1, -2, -1], [-1, -2, 1]], "nearest_image_Å": 12.5}, "run_times": ["a rough start in PBEsol or PBEsol+U, an HSE06 relaxation, and the couplings in HSE06 and then in the three other methods, in VASP (144 atoms): 12,437 s on 16 vCPUs (AMD EPYC)."]}